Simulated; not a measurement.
{"formula": "La8SbP3Te4", "space_group": "R-3m", "property": "optical response and colour of a metal", "method": {"name": "r²SCAN+rVV10", "program": "dft", "known_error": "In our tests on 21 metals, its reflectance near 633 nm missed the measured one by 4 percentage points in the median, but by 19 to 28 in copper, TiN and AuAl₂, and in an earlier test by 38 in VN."}, "notes": ["The spectrum is that of independent particles, without local fields or spin–orbit coupling. The free electrons' damping isn't calculated, but taken as 0.1 eV. The transitions between bands are smeared by 0.1 eV, and their lifetimes, which would smooth peaks and dips, are left out.", "A reflectance is a flat surface's at normal incidence, and the colour is that of its mirror reflection in daylight. They and ε are means over polarisations. The film is free-standing and has that mean ε, and the sunlight is AM1.5G. The sphere is far smaller than the wavelength, and a value for a range is a mean over photon energy.", "r²SCAN+rVV10 misplaces the f levels of La, so the transitions from or to them are unreliable.", "The lowest plasmon is taken as the first energy at which ε₁ rises through zero with an ε₂ under 2, or under 5 if that zero is sharp. The strongest peak of energy loss can lie far higher."], "structure": {"cell": {"a": 8.843, "c": 22.323}, "sites": [["La", "6c", 0, 0, 0.2613], ["La", "18h", 0.16, 0.84, 0.592], ["Sb", "3a", 0, 0, 0], ["P", "9e", 0.5, 0, 0], ["Te", "3b", 0, 0, 0.5], ["Te", "9d", 0.5, 0, 0.5]], "relaxed_in": "r²SCAN+rVV10", "starting_structure": "a calculated one from the Alexandria database"}, "values": {"unscreened_plasma_energy_of_free_electrons_eV": 2.95, "least_unscreened_plasma_energy_over_polarisations_eV": 2.43, "polarisation_of_plasmon_and_onset": "across c", "lowest_plasmon_eV": 1.39, "interband_onset_eV": null, "width_of_clear_window_above_plasmon_eV": 0.0, "reflectance_percent": {"450 nm": 28, "550 nm": 28, "633 nm": 23, "650 nm": 22}, "permittivity_at_633_nm": {"ε1": 7.5, "ε2": 2.3}, "interband_ε2": {"0.5 eV": 12, "0.75 eV": 10, "1 eV": 5.8, "1.25 eV": 3.0, "1.5 eV": 1.5, "2 eV": 2.5, "3 eV": 6.8, "5 eV": 8.4}, "colour_CIELAB": {"L*": 59, "a*": -4, "b*": -3, "C*": 5}, "sunlight_absorbed_by_an_opaque_piece_percent": 65, "daylight_through_a_10_nm_film_percent": 59, "width_of_hyperbolic_range_eV": 0.0, "absorption_of_a_small_sphere_in_water_um2_per_um3": {"400 to 700 nm": 8.0, "700 to 1350 nm": 16}, "mean_interband_ε2_from_800_to_2500_nm": 5.8}, "ground_state": {"method": "r²SCAN+rVV10", "program": "dft", "energy_above_hull_meV_per_atom": 16, "magnetic_order": "none"}, "notes_on_the_results": {"notes": ["The free electrons' plasma energy is 2.95 eV (3.2 across c and 2.4 along c). The plasmon is given for light polarised across c, where the crystal conducts best. With the transitions between bands, the lowest plasmon lies at 1.39 eV, where that polarisation's ε₁ rises through zero and ε₂, with the free electrons' part, is 1.8. By axis, the lowest plasmons are: 1.39 eV across c and none under 8 eV (a zero at 1.32 eV is too damped) along c.", "Up to 8 eV, the mean ε₂ of the transitions between bands has a local peak of 9.9 at 4.0 eV. For light polarised across c, the ε₂ of the transitions between bands is already over 1 at 0.3 eV, the lowest energy that is looked at, so no onset is given. It is over 1 at the plasmon, so no clear window, in which it would stay under 1, opens there.", "Between 0.5 and 5 eV, a small sphere of it in water absorbs with its most prominent peak at 1.23 eV, where its cross-section for each volume is 38 μm² per μm³ and ε is −2.8 + 2.7i for the polarisation that absorbs most. By 5 eV that cross-section has risen further, to 47. The sphere's plasmon needs ε₁ near −3.5 and a small ε₂.", "From 1.33 eV to 1.38 eV, ε₁ is negative for one polarisation and positive for another. But to count as hyperbolic it has to be larger in size than ε₂ in both, and no such range is 0.05 eV wide. Within that stretch it comes nearest at 1.37 eV, where ε is −0.27 + 1.8i across c and 0.64 + 3.7i along c."]}, "run_times": {"this_property": ["r²SCAN+rVV10 single point with independent-particle optics (16 atoms, 5×5×5 k-mesh, 323 bands, k·p interpolation between the k-points): 79 s on 16 vCPUs (AMD EPYC)."]}}